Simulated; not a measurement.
{"formula": "Li2AcPuO6", "space_group": "R-3", "property": "magnetic ground state among collinear orders", "method": {"name": "r²SCAN", "program": "dft", "known_error": "On compounds of Ce, Yb and the actinides in our tests, it told rightly whether a magnet has a net moment or is an antiferromagnet in 29 of 41, and gave moments to 30 of 43 that have no magnetic order."}, "notes": ["The moments are spins alone, and a site's is that within a sphere whose radius is about 0.4 of its atom's shortest bond.", "The values with spin–orbit coupling rest on a further run, with no atom moved and the spins started along c. All the others leave it out. A small change in an actinide's spin doesn't show that the coupling matters little.", "A partly filled 5f shell has several states in r²SCAN, and a calculation can end in one that is up to 0.1 eV per atom above the lowest, with another gap and another ranking of the magnetic orders.", "The moments on plutonium are the spins alone, without the orbital moment, which opposes the spin and is usually as large or larger. The real moments on plutonium, and their order, may be quite different, or they may vanish.", "r²SCAN puts the filled 5f levels of plutonium too high and the empty ones too low, so the real gap may be much wider than r²SCAN's, as it was by 1.5 to 2 eV in our tests of three dioxides.", "With spin–orbit coupling a gap in r²SCAN is usually too narrow, so it needn't be nearer the real one than the gap without."], "caution": "Some of these results are doubtful; see the notes after them.", "structure": {"cell": {"a": 5.327, "c": 17.023}, "sites": [["Li", "6c", 0, 0, 0.1944], ["Ac", "3a", 0, 0, 0], ["Pu", "3b", 0, 0, 0.5], ["O", "18f", 0.0011, 0.3104, 0.5662]], "relaxed_in": "r²SCAN", "starting_structure": "a calculated one from the Alexandria database"}, "values": {"magnetic_order": "antiferromagnetic", "kind_of_order_is_decided_in_this_method": true, "net_moment_μB_per_formula_unit": 0.0, "site_moments_μB": {"Pu": [1.17, -1.17], "O": [0.06, -0.06]}, "with_spin_orbit": {"sizes_of_spin_moments_μB": {"Pu": 1.08}}, "without_it_on_the_same_k_points": {"sizes_of_spin_moments_μB": {"Pu": 1.17}}, "list_of_orders": [{"order": "the ground state's order (spins opposed in none of the Pu–Pu pairs at 5.33 Å and all at 6.45 Å)", "energy_meV_per_magnetic_atom": -0.7}, {"order": "spins opposed in 2/3 of the Pu–Pu pairs at 5.33 Å and 1/3 at 6.45 Å", "energy_meV_per_magnetic_atom": -0.3}, {"order": "parallel spins", "energy_meV_per_magnetic_atom": 0}, {"order": "spins opposed in 2/3 of the Pu–Pu pairs at 5.33 Å and 2/3 at 6.45 Å", "energy_meV_per_magnetic_atom": 0.4}]}, "ground_state": {"method": "r²SCAN", "program": "dft", "energy_above_hull_meV_per_atom": 11}, "notes_on_the_results": {"notes": ["By their coarse meshes of k-points, the list's energies can be several meV off.", "Spins are parallel out to 5.33 Å, and opposed in all of the Pu–Pu pairs at 6.45 Å and in all at 8.37 Å. The spins form alternating (001) layers, 5.7 Å apart.", "This is the lowest state found from five collinear starts. The list's distances and energies, per Pu, are from rougher runs with fewer k-points, on the structure relaxed from parallel spins. With the full k-points, and relaxed only where that promised a gain, this state lies 0.7 meV per Pu below parallel spins. Relaxing this order promised next to no gain, so its structure is the one to which the parallel start relaxed. The list leaves out the state without moments, which lies at +695."]}}